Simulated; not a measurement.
{"formula": "LaRhO3", "space_group": "Pnma", "property": "electronic permittivity and Born charges", "method": {"name": "HSE06 perturbation theory, with the ions held, on the structure from r²SCAN", "program": "dft", "known_error": "In our tests of HSE06 on 19 crystals without moments, the electronic permittivity was typically 2% from the measured one, and at worst 35% too low."}, "notes": ["The indices and the reflectance, at normal incidence, hold well below the gap and above the vibrations, and the polarisability is by Clausius and Mossotti's relation. A single permittivity is a mean over directions, and the single index and the reflectance follow from the mean electronic permittivity. The principal indices are listed lowest first, and the birefringence is their spread.", "Tensors have x along a and y in the plane of a and b, and a Born tensor is that of the atom at its site's listed position, with a row for each direction of the field. An element's sites are numbered in the structure's order.", "The structure's stability wasn't tested in HSE06."], "caution": "Some of these results are doubtful; see the notes after them.", "structure": {"cell": {"a": 5.751, "b": 7.904, "c": 5.516}, "sites": [["La", "4c", 0.0616, 0.25, 0.4843], ["Rh", "4a", 0, 0, 0], ["O", "4c", 0.4759, 0.25, 0.5966], ["O", "8d", 0.2004, 0.5493, 0.6951]], "relaxed_in": "r²SCAN", "starting_structure": "a measured one from the Crystallography Open Database"}, "values": {"electronic_permittivity": 6.51, "refractive_index": 2.55, "principal_refractive_indices": [2.53, 2.541, 2.581], "birefringence": 0.051, "reflectance_below_the_gap": 0.191, "electronic_polarisability_Å3_per_formula_unit": 9.69, "electronic_permittivity_tensor": [[6.66, 0, 0], [0, 6.4, 0], [0, 0, 6.46]], "born_charges_e": [{"site": "La", "mean": 4.36, "tensor": [[4.37, 0, 0.2], [0, 4.24, 0], [0.34, 0, 4.46]]}, {"site": "Rh", "mean": 2.65, "tensor": [[2.84, -0.18, -0.53], [-0.39, 2.68, -0.65], [0.49, 0.72, 2.42]]}, {"site": "O1", "mean": -2.34, "tensor": [[-1.6, 0, -0.39], [0, -3.62, 0], [-0.43, 0, -1.79]]}, {"site": "O2", "mean": -2.33, "tensor": [[-2.8, 0.11, 0.95], [0.06, -1.65, -0.11], [0.99, -0.18, -2.54]]}]}, "ground_state": {"method": "r²SCAN", "program": "dft", "energy_above_hull_meV_per_atom": 0, "magnetic_order": "none"}, "notes_on_the_results": {"notes": ["Where the gap without exact exchange is narrow or closed, as it is here, HSE06's electronic permittivity can be far off.", "The remaining notes are on the crystal's structure and ground state.", "Learned potentials relaxed some other structures of this formula and put them higher, and DFT didn't calculate them, so one may still be lower.", "In our tests on compounds of Rh, Ir, Pd, Pt or Au with oxygen or a halogen, so narrow a gap in r²SCAN was typically 45 to 65% narrower than HSE06's, which may itself be too wide."]}, "run_times": {"this_property": ["HSE06 single point (20 atoms, 36 k-points): 19 s on 16 vCPUs (AMD EPYC).", "HSE06 DFPT permittivity and Born charges with their ground state (20 atoms, 36 k-points, 144-point k-mesh for the field's response in a reduced basis, 12-point k-mesh for the exact exchange in that response): 36 min on 32 vCPUs (AMD EPYC).", "Together these used 19 vCPU-hours."]}}